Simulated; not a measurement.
{"formula": "La2Si2O7", "space_group": "C2/m", "property": "point defect", "of": {"defect": "Zr on La's site"}, "method": {"name": "HSE06 supercell at one k-point, with the atoms held where r²SCAN left them after a search in PBEsol, and corrected for its size", "program": "VASP 6.6.1, with our DFT code for the band gap and the permittivities, and pydefect 0.10.1 for the correction"}, "notes": ["Charges from +1 to −3 were calculated, in a supercell of 66 atoms whose images lie 9.5 Å apart. There, at one mean-value k-point, away from Γ, VASP relaxed 21 defect structures with PBEsol, and then, with r²SCAN, the best at each charge that the defect held. A relaxation stops, often at its first step in the second functional, once it is predicted to gain under 4 meV more in the first or 8 meV in the second, and that gain is counted. One that runs out of steps may have up to 50 meV left. The size correction (after Kumagai and Oba) uses a static permittivity of 9.8 to 11.5 by axis.", "VASP then ran HSE06 on five of the defect's structures and on the perfect cell, with the atoms held. Those are the states that were stable in r²SCAN or might become so, with any other spin that lay lowest in PBEsol but that neither of the two could hold, and the hybrid hasn't tested any other charge. The valence-band top is the perfect cell's highest level, moved by r²SCAN's step from its k-point to the true top, and the gap of 6.2 eV is HSE06's by our DFT code.", "Where Zr has a partly filled d or f shell, its levels are less sure, since its structures and spins come from semilocal functionals, and a hybrid too can misplace such a shell. Much of the conduction-band bottom lies on La, whose 4f levels r²SCAN misplaces, so the defect's levels are less sure than usual.", "Each charge's spin was chosen at a k-point that splits degenerate levels, and in PBEsol unless another came close there, so a higher one may be the true one. Only the nearest neighbours are listed, so longer bonds may be left out.", "The remaining notes are on the crystal's structure and ground state.", "The gap in r²SCAN is typically 20 to 30% too narrow, by our tests."], "caution": "Some of these results are doubtful; see the notes after them.", "structure": {"cell": {"a": 7.269, "b": 9.497, "c": 4.771, "beta": 100.81}, "sites": [["La", "4g", 0, 0.3029, 0], ["Si", "4i", 0.2116, 0, 0.4194], ["O", "2c", 0, 0, 0.5], ["O", "4i", 0.3647, 0, 0.7146], ["O", "8j", 0.2344, 0.1415, 0.2347]], "relaxed_in": "r²SCAN", "starting_structure": "a calculated one from the Alexandria database"}, "values": {"host_band_gap_eV": 6.22, "stable_charges": [1, 0, -1], "transition_levels": [{"charges": "+1/0", "above_valence_band_eV": 5.22, "below_conduction_band_eV": 1.0}, {"charges": "0/-1", "above_valence_band_eV": 6.22, "below_conduction_band_eV": 0.01}]}, "ground_state": {"method": "r²SCAN", "program": "our DFT code", "energy_above_hull_meV_per_atom": 62, "magnetic_order": "none"}, "notes_on_the_results": {"notes": ["As the Fermi level rises through the gap, the defect's charge goes from +1 to 0, then −1. (+1/0) lies 5.22 eV above the valence-band top and 1.00 eV below the conduction-band bottom. (0/−1) lies 6.22 eV above the valence-band top and 0.01 eV below the conduction-band bottom.", "Counting from the valence-band top, the study from r²SCAN's energies, in the same gap, has (+1/0) at 5.22 eV; (0/−1) at 6.04 eV. Not all of that study's levels are settled.", "At a charge of +1, it has 6 O at 2.11 to 2.15 Å, where La had 6 O at 2.41 to 2.46 Å. At a charge of 0, with one unpaired electron and 94% of the atoms' spin on one Zr, it has 6 O at 2.20 to 2.26 Å, where La had 6 O at 2.41 to 2.46 Å. At a charge of −1, with two unpaired electrons and 60% of the atoms' spin on one Zr, it has 6 O at 2.15 to 2.26 Å, where La had 6 O at 2.41 to 2.46 Å.", "The level (0/−1) lies so near the conduction-band bottom that the charge −1 may not be stable. HSE06 often makes so wide a gap too narrow, by a few tenths of an eV or, in the widest, by over 2 eV, so levels may lie further from one edge or both than is given, and one just inside the true gap may be missed.", "The remaining notes are on the crystal's structure and ground state.", "The crystal lies 62 meV per atom above another structure of this formula, in space group P4_1."], "on_the_method": {"known_error": "Twenty donors' levels were 0.13 eV from measured ones on average, but the eight deeper than 0.1 eV were 0.3 off and the worst 1.2."}}, "run_times": {"this_property": ["Our DFT code, r²SCAN single point (11 atoms, 75 k-points): 8 s on 4 vCPUs (AMD EPYC).", "Our DFT code, HSE06 single point with band energies (11 atoms, 36 k-points, bands at 3 k-points): 42 s on 16 vCPUs (AMD EPYC).", "Our DFT code, r²SCAN single point with band energies (11 atoms, 135 k-points, bands at 4 k-points): 10 s on 4 vCPUs (AMD EPYC).", "Our DFT code, r²SCAN DFPT Γ-point phonons, permittivity and Born charges with their ground state (11 atoms, 75 k-points, further k-points of its own for the field's response): 17 s on 16 vCPUs (AMD EPYC).", "pydefect, finite-size charge corrections, 28 runs: 2 to 3 s each on 4 vCPUs, summing to 57 s.", "Its runs, timed or not, include those on the perfect crystal, and the semilocal search for the defect's structures."]}}